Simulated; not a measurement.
{"formula": "NiCoF4", "space_group": "Cmmm", "property": "effective masses", "method": {"name": "r²SCAN+U without spin–orbit coupling or phonons, as the bare bands' conductivity masses, averaged over each edge's carriers at 300 K", "program": "The DFT code and BoltzTraP2 26.3.1"}, "notes": ["A carrier's mass is the harmonic mean over directions.", "The distance to the next band is the least at one k-point, among the states within 0.1 eV of the edge.", "A density-of-states mass is that of one band with both spins which would hold as many carriers.", "The moments are held in their order, which a real crystal may have lost at 300 K. Another order, even of nearly the same energy, can halve or double a heavy mass.", "Values are capped at 50 mₑ. A heavier mass is only rough, and the interpolation's noise can make it far too light.", "These masses can depend strongly on the U, and with the same U two codes differed by a quarter in one of our tests. Real carriers in such a crystal may hop as small polarons, which are left out.", "Coordinates of k are in the reciprocal axes of the conventional cell.", "The remaining notes are on the crystal's structure and ground state.", "In our tests on five chlorides and bromides, the gap in r²SCAN with a U was up to 1.5 eV too narrow. We have tested no fluoride, whose gap may be several eV too narrow.", "r²SCAN+U can choose the wrong magnetic order, or give one to a crystal that really has none."], "caution": "Some of these results are doubtful; see the notes after them.", "structure": {"cell": {"a": 6.607, "b": 6.631, "c": 3.127}, "sites": [["Ni", "2a", 0, 0, 0], ["Co", "2c", 0.5, 0, 0.5], ["F", "4g", 0.3013, 0, 0], ["F", "4j", 0, 0.1943, 0.5]], "relaxed_in": "r²SCAN+U (U = 2.4 eV on Ni and 2.3 eV on Co)", "starting_structure": "a calculated one from the Alexandria database"}, "values": {"electron_mass_mₑ": 17, "electron_masses_by_direction_mₑ": {"along c": 7.0, "along a": "over 50", "along b": "over 50"}, "electron_density_of_states_mass_mₑ": 15, "effective_density_of_conduction_states_at_300_K_per_cm3": 1.4e+21, "conduction_bottom_at": "zone-boundary point k = (0, 1, 0.5)", "distance_to_the_next_conduction_band_of_its_spin_eV": 0.39, "distance_to_the_conduction_bottom_of_the_other_spin_eV": 0.02, "hole_mass_mₑ": 14, "hole_masses_by_direction_mₑ": {"along c": 7.4, "along b": 17, "along a": 41}, "hole_density_of_states_mass_mₑ": 18, "effective_density_of_valence_states_at_300_K_per_cm3": 1.9e+21, "valence_top_at": "zone-boundary point k = (0, 0, 0.5)", "distance_to_the_next_valence_band_of_its_spin_eV": 0.0, "distance_to_the_valence_top_of_the_other_spin_eV": 0.53}, "ground_state": {"method": "r²SCAN+U", "program": "dft", "energy_above_hull_meV_per_atom": 1, "magnetic_order": "ferrimagnetic"}, "notes_on_the_results": {"notes": ["Electrons, whose edge lies at the zone-boundary point k = (0, 1, 0.5): 7.01 mₑ along c, 57 along a and 72 along b, with a harmonic mean of 17.3. Their density-of-states mass, that of one band with both spins which would hold as many carriers as all their valleys do, is 14.6 mₑ. At the edge's own wavevector, the next band of its spin lies 1.17 eV higher. Among the states within 0.1 eV of the edge, that vertical distance falls to about 0.39 eV. The other spin's edge lies about 0.02 eV higher.", "HSE06 puts the conduction bottom at zone-boundary point k = (0, 1, 0), so the electrons' masses may differ from these.", "HSE06 puts the valence top at zone-boundary point k = (0.5, 0.5, 0.5), so the holes' masses may differ from these."], "on_the_method": {"known_error": "We have no test on magnets or on bands as narrow as its electrons' and holes', whose masses depend strongly on the functional and the U, and whose real carriers often hop as small polarons."}}, "run_times": {"this_property": ["r²SCAN+U single point with band energies, 3 runs (6 atoms, 512 k-points, spin-polarised): from 12 s (bands at 4 k-points) to 27 s (bands at 142 k-points) on 4 vCPUs (AMD EPYC), summing to 54 s.", "r²SCAN+U single point with band energies, 3 runs (6 atoms, 512 k-points, spin-polarised): from 10 s (bands at 292 k-points) to 12 s (bands at 320 k-points) on 16 vCPUs (AMD EPYC), summing to 33 s.", "BoltzTraP2, band interpolation and Boltzmann transport (6 atoms, 5 bands, 398 irreducible k-points): 9 s on 4 vCPUs (Intel Xeon).", "Together these used 13 vCPU-minutes."]}}